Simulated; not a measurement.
{"formula": "Ba4B11O20F", "space_group": "Cmc2_1", "property": "relaxed structure and ground state", "method": {"name": "rVV10", "program": "VASP 6.6.1", "in_general": "The crystal is relaxed with density functional theory in VASP, a plane-wave PAW code, using rVV10, a nonlocal van der Waals functional, with spin. DFT starts from a learned potential's guess (PET-MAD or PET-OMat) where that lies near the starting structure, and from the starting structure too where the guess goes far. A few collinear magnetic orders are tried wherever a moment survives, and the relaxation keeps the starting symmetry unless such an order lowers it. All this is at 0 K, for perfectly ordered crystals, without zero-point energy, spin–orbit coupling or a Hubbard U. VASP gives the energies, forces and stresses, and our own optimiser moves the atoms and the cell, with the stress corrected for the finite cutoff."}, "values": {"volume_Å3_per_atom": 12.26, "density_g_per_cm3": 3.79, "formation_energy_eV_per_atom": -2.82, "band_gap_eV": 4.67, "least_direct_gap_eV": 4.69, "magnetic_order": "none"}, "structure": {"cell": {"a": 18.953, "b": 10.753, "c": 8.666}, "sites": [["Ba", "4a", 0, 0.0866, 0], ["Ba", "4a", 0, 0.3218, 0.3797], ["Ba", "8b", 0.1735, 0.2518, 0.7146], ["B", "4a", 0, 0.3288, 0.7878], ["B", "8b", 0.0652, 0.421, 0.0195], ["B", "8b", 0.1472, 0.2565, 0.1143], ["B", "8b", 0.1623, 0.101, 0.3262], ["B", "8b", 0.1793, 0.0334, 0.0593], ["B", "8b", 0.1903, 0.4703, 0.0369], ["O", "4a", 0, 0.2386, 0.6784], ["O", "4a", 0, 0.4816, 0.0617], ["O", "8b", 0.0632, 0.3712, 0.8553], ["O", "8b", 0.0795, 0.3171, 0.1246], ["O", "8b", 0.1228, 0.4834, 0.5261], ["O", "8b", 0.1413, 0.1452, 0.0134], ["O", "8b", 0.152, 0.0797, 0.4809], ["O", "8b", 0.1666, 0.0026, 0.2257], ["O", "8b", 0.17, 0.2214, 0.2751], ["O", "8b", 0.2032, 0.3432, 0.0495], ["O", "8b", 0.2441, 0.4441, 0.5346], ["F", "4a", 0, 0.0859, 0.2975]], "relaxed_in": "rVV10", "starting_structure": "a measured one from the Crystallography Open Database", "before_relaxation": {"space_group": "Cmc2_1", "cell": {"a": 18.811, "b": 10.715, "c": 8.603}, "sites": [["Ba", "4a", 0, 0.0865, 0], ["Ba", "4a", 0, 0.3266, 0.3717], ["Ba", "8b", 0.1743, 0.2508, 0.7132], ["B", "4a", 0, 0.3301, 0.7835], ["B", "8b", 0.0645, 0.4166, 0.0134], ["B", "8b", 0.1469, 0.2542, 0.1118], ["B", "8b", 0.1617, 0.0993, 0.3238], ["B", "8b", 0.1805, 0.0322, 0.059], ["B", "8b", 0.1903, 0.4664, 0.0361], ["O", "4a", 0, 0.2413, 0.6697], ["O", "4a", 0, 0.4785, 0.0554], ["O", "8b", 0.0621, 0.3686, 0.8509], ["O", "8b", 0.079, 0.3133, 0.1162], ["O", "8b", 0.1223, 0.4896, 0.5211], ["O", "8b", 0.143, 0.1431, 0.0106], ["O", "8b", 0.1534, 0.0794, 0.4788], ["O", "8b", 0.1665, 0.0025, 0.2238], ["O", "8b", 0.168, 0.2201, 0.2725], ["O", "8b", 0.2033, 0.3413, 0.0495], ["O", "8b", 0.2431, 0.4474, 0.5357], ["F", "4a", 0, 0.0881, 0.2976]]}}, "measured": ["Measured at an unlisted temperature: a = 18.811 Å, b = 10.715 Å and c = 8.603 Å (Wu et al., Journal of the American Chemical Society, 2013; COD 4119492). The relaxed volume is 1.9% larger. In the measured cell, the relaxed fractional coordinates put every atom within 0.07 Å of its measured place."], "notes_on_the_results": {"notes": ["Relaxed Ba₄B₁₁O₂₀F: space group Cmc2_1, 72 atoms in the primitive cell, 12.26 Å³ per atom, 3.79 g/cm³", "Neighbours: Ba1 has 2 F at 2.55 and 2.58 Å and 5 O (2 at 2.75, 2 at 3.09 and 1 at 3.23 Å) [2 more O at 3.40 Å]. Ba2 has 1 F at 2.63 Å and 7 O (4 at 2.64 to 2.74 and 3 at 3.17 to 3.25 Å) [4 more O at 3.52 Å]. Ba3 has 10 O at 2.74 to 3.31 Å [2 more O at 3.82 Å]. B1, B4 and B6 have 3 O at 1.36 to 1.41 Å. B2, B3 and B5 have 4 O at 1.44 to 1.52 Å. O1 has 1 B at 1.36 Å and 4 Ba (1 at 2.74, 1 at 3.23 and 2 at 3.31 Å). O2, O3, O7, O8 and O11 have 2 B at 1.37 to 1.52 Å (117 to 128° apart) and 1 Ba at 2.64 to 2.92 Å. O4 has 2 B at 1.44 and 1.47 Å (118° apart) and 2 Ba at 2.68 and 3.09 Å. O5 and O10 have 2 B at 1.38 to 1.52 Å (116 to 121° apart) and 2 Ba at 2.93 to 3.17 Å. O6 has 2 B at 1.46 and 1.49 Å (118° apart) and 2 Ba at 2.75 and 2.90 Å. O9 has 2 B at 1.38 and 1.51 Å (120° apart) and 1 Ba at 3.03 Å. F has 3 Ba (1 at 2.55, 1 at 2.58 and 1 at 2.63 Å). The shortest Ba–B distance is 3.19 Å.", "DFT ends in this structure both from the starting structure and from a learned potential's guess.", "Formation energy: −2.820 eV per atom, from bcc Ba (space group Im-3m), α-rhombohedral B (space group R-3m), O₂ molecules and F₂ molecules.", "Magnetism: no moments survive from a start with parallel spins.", "Band gap (rVV10): 4.67 eV, indirect, from a point near k = (0, 0, 0.33) to Γ. At their nearest, the two edges' k-points lie 0.24 Å⁻¹ apart. The least direct gap is 4.69 eV, at Γ. Here k is in the reciprocal axes of the conventional cell."]}, "run_times": {"this_calculation": ["The learned potential PET-MAD, first guess at the structure, which DFT may not use (72 atoms): 32 s on 4 vCPUs (AMD EPYC).", "VASP, rVV10 single point, 3 runs (72 atoms): from 6.2 min (9 k-points, spin-polarised, light settings) to 20 min (36 k-points) on 32 vCPUs, summing to 33 min.", "The learned potential PET-OMat, finite-difference Hessian to precondition DFT's relaxation, 2 runs (72 atoms): 31 to 39 s each on 4 vCPUs.", "VASP, rVV10 relaxation, 2 runs (72 atoms, 6 steps): 29 min (6 k-points) and 39 min (9 k-points) on 32 vCPUs.", "VASP, rVV10 single point with band energies (72 atoms, 16 k-points, bands at 51 k-points): 51 min on 32 vCPUs (Intel Xeon).", "Together these used 81 vCPU-hours."]}}